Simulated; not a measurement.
{"material": "amorphous SiO₂/largely crystalline HfO₂ with an oxide layer of 50% Ag and 50% Sn", "family": "dipole layers between amorphous silica and largely crystalline hafnia", "design": {"dopant": "Ag", "codopant": "Sn", "share": 50}, "added_cations_1e14_per_cm2": {"Ag": 3.63, "Sn": 3.63}, "method": "Learned potentials made this structure. NEP89 quenched the two films, and PET-MAD relaxed them, and then, with every mass set to 25 u, melted the middle of the stack at 5000 K, held it at 3200 K for 4.5 ps, cooled it to 1400 K in 9 ps and then to 100 K, and relaxed it. r²SCAN at 500 eV (PAW, Γ point, dipole correction) then relaxed it for up to 12 steps, towards 0.12 eV/Å. Atoms tagged 0 stayed where the potentials put them, and those tagged 2 moved as one body. The undoped stacks' and crystalline oxides' values were calculated beforehand in the DFT code, with the same PAW files. A threshold shift is the vacuum step of a blank, which is the same stack with a layer of HfO₂, less this stack's.", "check_against_measurements": "This method missed its check: for six elements, differences between mean shifts were 0.32 V off, where 0.25 was allowed and predicting no change gives 0.44. That supports a large change's direction, and not its size. The other quantities are unchecked. No measured shift was compared for Ag. No measured shift was compared for Sn.", "limits": "There is no silicon channel, gate metal or fixed charge, and the layer was put at the interface by hand. The potentials have no explicit long-range electrostatics. PET-MAD's energies favour large dipoles more than r²SCAN's do, so it probably exaggerates differences between layers. The slab's free faces can set its gap. The melt's height is fixed by an assumed volume for each oxide, which the added thickness mostly repeats.", "note": "This is one small glass. Its step scatters from glass to glass by 0.6 to 1.2 V, depending on the layer, so only the mean of many is a prediction. A state's shares are as the DFT code divides it among the atoms, and another division would give other shares.", "zero_of_the_shifts": "The blank only adds HfO₂ to HfO₂, which should shift nothing, yet its vacuum step lies 0.26 ± 0.05 V from that of the stack with no layer, for an unknown cause. So the zero of these shifts is unsure by about that much, and those from the blank were mostly more negative than the measured ones.", "threshold_shift_of_all_cells_V": {"mean": -0.548, "standard_error": 0.089, "cells": 108, "mean_from_the_stack_with_no_layer": -0.274}, "r2SCAN": {"vacuum_step_hafnia_less_silica_eV": -0.89, "slab_gap_eV": 2.203, "highest_filled_state_shares": {"Si": 0.01, "O": 0.4, "Hf": 0.01, "Ag": 0.57, "Sn": 0.0}, "lowest_empty_state_shares": {"Si": 0.03, "O": 0.55, "Hf": 0.08, "Ag": 0.14, "Sn": 0.21}, "threshold_shift_V": -0.072, "largest_force_left_eV_per_angstrom": 0.199, "dopants": {"Ag": {"effective_coordination_number": 3.42, "oxygen_bond_angstrom": 2.344, "share_of_its_oxygens_on_Si": 0.47, "share_of_its_oxygens_on_Hf": 0.53}, "Sn": {"effective_coordination_number": 5.04, "oxygen_bond_angstrom": 2.039, "share_of_its_oxygens_on_Si": 0.21, "share_of_its_oxygens_on_Hf": 0.74}}, "Si_O_Si_bridges": 44, "oxygens_on_one_Si": 8, "O_O_bonds": 0}, "structure_from_the_learned_potentials": {"cell_angstrom": [10.5, 10.5, 29.0], "elements": "Si O Si O O Si Si O Si O O O O Si O Si O O O O Si O Si O O Si Si Si O O O O Si O O Si O O O Si O O O Si O Si O O O O O O O Si Si O O O O O O O Si Si Si O Si O O Si O O Hf Hf Hf Hf Hf O O O Hf Hf O Hf Hf O O O O O O Hf O O O O O O Hf Hf O Hf O O O O O O Hf O O O Hf O Hf O Hf Hf O O O O O Hf O Hf O O O O O Hf Hf O Hf Hf O O O O O O O O Ag O O Ag Ag Sn Ag O O O Sn O O Sn O O O Sn", "tags": "111100101001000000000101111000010101001010100010101100110001111111110011222122222111221121121212111112121112121222121121221212121221122121112122111111111111111111", "positions_angstrom": [[7.932, 5.166, 8.925], [0.382, 8.049, 16.917], [0.672, 1.679, 11.411], [9.192, 2.868, 16.1], [0.617, 8.298, 5.842], [5.634, 7.336, 8.522], [6.25, 2.68, 13.114], [6.863, 6.361, 8.972], [1.606, 6.699, 11.876], [8.092, 10.269, 7.918], [0.619, 5.64, 5.977], [4.824, 8.068, 9.776], [3.835, 1.949, 5.351], [0.667, 4.243, 6.808], [4.625, 6.351, 7.696], [8.202, 0.136, 6.324], [4.425, 3.103, 7.593], [7.179, 9.641, 5.512], [0.771, 4.534, 8.406], [8.822, 2.155, 8.552], [4.677, 1.736, 8.431], [8.144, 4.359, 10.328], [8.435, 2.931, 7.185], [2.339, 9.295, 9.8], [7.583, 2.546, 12.168], [2.081, 4.604, 14.004], [3.794, 1.269, 11.403], [1.352, 7.004, 6.438], [7.817, 1.752, 6.201], [5.42, 7.312, 5.35], [9.778, 3.491, 6.485], [10.194, 9.255, 10.355], [3.579, 0.453, 5.994], [10.253, 0.551, 12.229], [2.006, 3.444, 6.375], [3.603, 8.746, 10.646], [9.753, 10.49, 5.843], [1.272, 7.04, 8.071], [2.996, 7.546, 11.584], [5.799, 8.831, 5.916], [2.255, 1.664, 11.904], [2.869, 7.014, 5.889], [4.877, 2.077, 12.371], [7.788, 0.97, 8.966], [6.238, 1.427, 8.755], [0.658, 9.84, 6.339], [7.023, 6.813, 13.632], [2.009, 0.063, 5.785], [9.302, 6.023, 8.681], [0.725, 9.852, 7.948], [8.158, 0.443, 10.45], [8.368, 9.174, 12.395], [3.978, 0.544, 7.572], [3.627, 3.347, 6.197], [7.528, 5.296, 13.986], [0.81, 1.055, 9.91], [5.976, 8.555, 7.509], [4.214, 4.76, 5.598], [7.401, 4.099, 7.708], [1.904, 5.23, 12.51], [0.767, 7.541, 12.982], [3.958, 1.806, 9.888], [8.701, 3.681, 11.715], [0.401, 6.012, 8.99], [9.188, 10.067, 11.368], [6.294, 1.819, 14.494], [0.905, 9.968, 9.512], [8.726, 4.779, 12.928], [4.566, 9.791, 5.434], [4.319, 6.324, 6.094], [8.314, 10.464, 15.143], [0.78, 6.354, 10.512], [6.858, 4.346, 22.118], [9.445, 2.592, 23.217], [4.195, 9.595, 23.209], [2.915, 4.202, 18.45], [9.447, 9.592, 23.214], [8.298, 0.846, 23.642], [5.449, 6.093, 21.634], [2.727, 6.094, 21.829], [1.611, 4.346, 22.12], [5.966, 6.134, 19.448], [3.988, 2.388, 18.825], [9.999, 2.372, 19.617], [9.444, 6.091, 23.216], [5.489, 4.348, 23.593], [1.27, 7.733, 19.977], [1.632, 4.44, 20.015], [0.238, 7.847, 23.583], [9.286, 8.269, 19.04], [3.935, 0.371, 16.692], [1.611, 7.846, 22.113], [9.477, 4.383, 19.567], [8.297, 4.346, 23.645], [1.942, 5.995, 18.017], [0.238, 4.341, 23.59], [6.699, 7.984, 19.996], [1.298, 0.933, 19.891], [7.601, 9.654, 19.184], [2.463, 1.118, 17.834], [5.783, 8.982, 14.85], [6.86, 7.84, 22.114], [4.483, 5.325, 18.511], [2.724, 2.597, 21.833], [6.542, 0.59, 17.571], [0.921, 5.273, 15.029], [3.563, 4.919, 14.471], [0.2, 2.588, 21.635], [6.083, 2.418, 19.074], [7.979, 6.091, 21.823], [7.923, 5.174, 15.551], [5.445, 2.603, 21.633], [6.861, 0.845, 22.115], [2.724, 9.596, 21.821], [0.42, 9.543, 19.54], [5.487, 0.847, 23.582], [5.388, 9.501, 16.712], [0.661, 7.248, 14.951], [8.298, 7.838, 23.642], [0.763, 2.763, 18.119], [7.974, 2.597, 21.828], [3.048, 7.849, 23.64], [8.219, 2.512, 18.605], [4.195, 2.597, 23.219], [2.036, 9.664, 18.269], [1.609, 0.845, 22.115], [1.576, 3.036, 14.153], [3.048, 0.844, 23.64], [6.666, 0.77, 20.039], [0.197, 9.596, 21.629], [5.489, 7.846, 23.586], [8.876, 7.448, 17.186], [8.31, 4.337, 17.574], [3.047, 4.348, 23.65], [4.196, 6.096, 23.219], [0.349, 5.897, 19.423], [5.447, 9.591, 21.626], [6.497, 3.202, 17.083], [1.203, 0.986, 16.231], [6.584, 4.262, 19.919], [0.204, 6.09, 21.636], [7.275, 8.743, 17.379], [0.238, 0.84, 23.588], [7.971, 9.592, 21.832], [0.046, 0.117, 14.559], [10.204, 3.009, 11.483], [9.136, 7.797, 15.151], [4.959, 4.151, 15.884], [4.605, 6.905, 14.381], [7.545, 1.596, 16.063], [3.677, 1.763, 14.795], [6.264, 4.264, 13.553], [7.373, 6.098, 18.037], [9.314, 0.321, 19.337], [2.446, 7.86, 17.441], [2.513, 7.792, 15.441], [4.421, 8.113, 17.732], [0.735, 2.93, 16.002], [4.069, 10.132, 11.456], [2.662, 3.231, 16.704], [9.866, 5.709, 17.522], [7.638, 8.713, 14.16]]}, "structure_after_r2SCAN": {"cell_angstrom": [10.5, 10.5, 29.0], "elements": "Si O Si O O Si Si O Si O O O O Si O Si O O O O Si O Si O O Si Si Si O O O O Si O O Si O O O Si O O O Si O Si O O O O O O O Si Si O O O O O O O Si Si Si O Si O O Si O O Hf Hf Hf Hf Hf O O O Hf Hf O Hf Hf O O O O O O Hf O O O O O O Hf Hf O Hf O O O O O O Hf O O O Hf O Hf O Hf Hf O O O O O Hf O Hf O O O O O Hf Hf O Hf Hf O O O O O O O O Ag O O Ag Ag Sn Ag O O O Sn O O Sn O O O Sn", "tags": "111100101001000000000101111000010101001010100010101100110001111111110011222122222111221121121212111112121112121222121121221212121221122121112122111111111111111111", "positions_angstrom": [[7.949, 5.192, 8.879], [0.325, 7.437, 16.958], [0.721, 1.63, 11.349], [9.091, 2.371, 15.778], [0.617, 8.298, 5.842], [5.634, 7.336, 8.522], [6.365, 2.455, 12.932], [6.863, 6.361, 8.972], [1.642, 6.649, 11.829], [8.092, 10.269, 7.918], [0.619, 5.64, 5.977], [4.885, 8.069, 9.783], [3.835, 1.949, 5.351], [0.667, 4.243, 6.808], [4.625, 6.351, 7.696], [8.202, 0.136, 6.324], [4.425, 3.103, 7.593], [7.179, 9.641, 5.512], [0.771, 4.534, 8.406], [8.822, 2.155, 8.552], [4.677, 1.736, 8.431], [8.227, 4.38, 10.254], [8.435, 2.931, 7.185], [2.386, 9.207, 9.752], [7.648, 2.449, 11.916], [1.884, 4.446, 13.914], [3.798, 1.211, 11.363], [1.352, 7.004, 6.438], [7.817, 1.752, 6.201], [5.42, 7.312, 5.35], [9.778, 3.491, 6.485], [10.252, 9.202, 10.294], [3.579, 0.453, 5.994], [10.225, 0.522, 12.104], [2.006, 3.444, 6.375], [3.635, 8.687, 10.63], [9.753, 10.49, 5.843], [1.272, 7.04, 8.071], [3.07, 7.424, 11.502], [5.799, 8.831, 5.916], [2.276, 1.594, 11.91], [2.869, 7.014, 5.889], [4.942, 1.997, 12.232], [7.788, 0.97, 8.966], [6.238, 1.427, 8.755], [0.658, 9.84, 6.339], [7.075, 6.551, 13.306], [2.009, 0.063, 5.785], [9.306, 6.055, 8.598], [0.725, 9.852, 7.948], [8.137, 0.347, 10.406], [8.448, 8.988, 12.248], [3.978, 0.544, 7.572], [3.627, 3.347, 6.197], [7.61, 5.094, 13.79], [0.92, 1.001, 9.87], [5.976, 8.555, 7.509], [4.214, 4.76, 5.598], [7.401, 4.099, 7.708], [1.887, 5.156, 12.421], [0.94, 7.62, 12.934], [3.914, 1.769, 9.855], [8.783, 3.583, 11.558], [0.391, 6.016, 8.975], [9.199, 9.979, 11.268], [6.49, 1.415, 14.161], [0.972, 9.919, 9.49], [8.84, 4.589, 12.825], [4.566, 9.791, 5.434], [4.319, 6.324, 6.094], [8.441, 10.006, 14.941], [0.742, 6.363, 10.499], [6.839, 3.35, 21.631], [9.426, 1.597, 22.729], [4.176, 8.599, 22.722], [2.776, 3.164, 17.956], [9.429, 8.596, 22.727], [8.28, -0.15, 23.155], [5.43, 5.098, 21.146], [2.708, 5.099, 21.342], [1.592, 3.35, 21.633], [5.761, 5.304, 18.969], [3.869, 1.377, 18.399], [9.977, 1.307, 19.172], [9.426, 5.095, 22.729], [5.47, 3.352, 23.106], [1.416, 6.713, 19.47], [1.581, 3.455, 19.567], [0.22, 6.852, 23.095], [9.205, 7.179, 18.822], [3.774, -0.589, 16.254], [1.593, 6.85, 21.626], [9.427, 3.338, 19.243], [8.278, 3.35, 23.157], [1.868, 4.99, 17.558], [0.219, 3.345, 23.103], [6.648, 7.003, 19.606], [1.203, -0.036, 19.373], [7.643, 8.606, 18.916], [2.39, 0.146, 17.424], [5.836, 8.533, 14.594], [6.842, 6.844, 21.627], [4.359, 4.226, 18.123], [2.706, 1.602, 21.346], [6.214, -0.103, 17.04], [0.884, 5.375, 14.819], [3.405, 4.509, 14.395], [0.181, 1.592, 21.147], [5.944, 1.45, 18.659], [7.96, 5.096, 21.335], [7.958, 5.102, 15.361], [5.427, 1.608, 21.146], [6.843, -0.15, 21.628], [2.705, 8.6, 21.334], [0.384, 8.477, 18.926], [5.469, -0.149, 23.094], [5.274, 8.643, 16.433], [0.876, 7.271, 14.934], [8.28, 6.842, 23.155], [0.736, 1.893, 17.71], [7.955, 1.601, 21.341], [3.029, 6.853, 23.152], [8.2, 1.439, 18.06], [4.176, 1.601, 22.732], [2.282, 8.711, 18.074], [1.59, -0.151, 21.628], [1.114, 2.982, 13.959], [3.029, -0.152, 23.153], [6.657, -0.201, 19.559], [0.178, 8.601, 21.142], [5.47, 6.85, 23.098], [8.768, 6.513, 16.73], [8.213, 3.5, 17.553], [3.029, 3.353, 23.163], [4.178, 5.1, 22.731], [0.291, 4.932, 19.011], [5.428, 8.595, 21.139], [6.429, 2.528, 16.786], [0.971, 0.07, 15.88], [6.62, 3.318, 19.372], [0.185, 5.095, 21.148], [7.275, 7.979, 17.044], [0.22, -0.156, 23.101], [7.952, 8.597, 21.345], [0.245, -0.593, 13.968], [10.283, 2.96, 11.305], [9.254, 7.432, 14.93], [4.965, 3.754, 15.654], [4.666, 6.354, 13.986], [7.538, 0.977, 15.87], [4.267, 1.177, 14.839], [6.366, 4.008, 13.486], [7.263, 5.28, 17.738], [9.314, -0.693, 18.904], [2.663, 6.819, 17.49], [2.802, 7.374, 15.566], [4.657, 6.97, 17.725], [0.595, 2.047, 15.642], [4.06, 10.074, 11.444], [2.608, 2.168, 16.191], [9.776, 4.83, 17.277], [7.74, 8.36, 13.975]]}, "run_times": ["melt and quench of 2 cells with the learned potential PET-MAD, 64 runs (162 atoms): 2,588 to 4,811 s each on 4 vCPUs (AMD EPYC, Intel Xeon).", "r²SCAN relaxation, 127 runs (162 atoms): 123 to 1,212 s each on 16 vCPUs (AMD EPYC, Intel Xeon).", "HSE06 single point, 3 runs (162 atoms): 427 to 565 s each on 16 vCPUs (AMD EPYC)."]}